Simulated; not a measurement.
{"formula": "LaZn2Ga4", "space_group": "Cmmm", "property": "electric field gradients and quadrupole couplings", "method": {"name": "r²SCAN", "program": "dft", "known_error": "In our tests on 74 crystals, 83 quadrupole couplings of various elements lay typically 10% from the measured ones, and within 25% four times in five, though small ones can be far off."}, "notes": ["The gradients are for atoms at rest. Vzz is the tensor's principal value of largest size. A coupling is the size of eQVzz/h, for the isotope's tabulated quadrupole moment Q (Stone, IAEA, INDC(NDS)-0833, 2021). A site's number counts its element's sites in the structure's order."], "caution": "Some of these results are doubtful; see the notes after them.", "structure": {"cell": {"a": 4.645, "b": 12.542, "c": 4.592}, "sites": [["La", "2a", 0, 0, 0], ["Zn", "4j", 0, 0.4043, 0.5], ["Ga", "4i", 0, 0.3051, 0], ["Ga", "4j", 0, 0.1847, 0.5]], "relaxed_in": "r²SCAN", "starting_structure": "a calculated one from the Alexandria database"}, "values": {"sites": {"La": {"Vzz_1e21_V_per_m2": -0.8, "asymmetry": 0.59, "isotope": "139La", "quadrupole_coupling_size_MHz": 3.99, "highest_NQR_line_MHz": 0.823}, "Zn": {"Vzz_1e21_V_per_m2": -2.16, "asymmetry": 0.21, "isotope": "67Zn", "quadrupole_coupling_size_MHz": 6.38, "highest_NQR_line_MHz": 1.9}, "Ga1": {"Vzz_1e21_V_per_m2": -4.47, "asymmetry": 0.44, "Vzz_axis": "along b", "isotope": "69Ga", "quadrupole_coupling_size_MHz": 18.5, "highest_NQR_line_MHz": 9.53}, "Ga2": {"Vzz_1e21_V_per_m2": -4.29, "asymmetry": 0.81, "Vzz_axis": "along b (towards a neighbouring Zn)", "isotope": "69Ga", "quadrupole_coupling_size_MHz": 17.8, "highest_NQR_line_MHz": 9.8}}}, "ground_state": {"method": "r²SCAN", "program": "dft", "energy_above_hull_meV_per_atom": 101, "magnetic_order": "none"}, "notes_on_the_results": {"notes": ["By Löwdin's projections, Ga1's p orbital along the axis of Vzz holds 0.87 electrons, and the two across it 0.71 each on average; Ga2's p orbital along the axis of Vzz holds 0.86 electrons, and the two across it 0.69 each on average. These counts move charge from anions to cations, so they compare only between sites with like neighbours, and to about 0.03 electron. In our tests an imbalance of under 0.2 electron followed the gradient poorly.", "At La and Zn, a coarser mesh of k-points may change the gradient by up to a quarter, or by 0.04 × 10²¹ V/m² where it is small.", "Where the asymmetry is near 1, Vzz's sign and axis say little."]}, "run_times": {"this_property": ["r²SCAN single point with electric field gradients, 2 runs (7 atoms): 10 s (1,408 k-points) and 14 s (2,940 k-points) on 16 vCPUs (AMD EPYC).", "r²SCAN single point (7 atoms, 672 k-points): 46 s on 4 vCPUs (Intel Xeon).", "Together these used 9.5 vCPU-minutes."]}}